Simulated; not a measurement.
{"formula": "Ba3Lu2O6", "space_group": "I4/mmm", "property": "elastic stiffness", "method": {"name": "r²SCAN, from the stresses under strains of about 1% with the atoms relaxed, at 0 K", "program": "dft", "known_error": "In our tests of r²SCAN on semiconductors and insulators without moments, the bulk modulus was typically 6% from the measured one (167 crystals), and the shear modulus 4%, mostly too high (57)."}, "notes": ["The constants are the independent ones, in Voigt's notation, with x along a and y in the plane of a and b.", "The first three moduli are a polycrystal's, as Hill's means of Reuss's and Voigt's bounds, and they give the sound speeds and the Debye temperature. The hydrostatic bulk modulus is a single crystal's, in the limit of zero pressure. The minimum conductivity is Cahill's estimate of what vibrations alone would carry in the same solid fully disordered, at high temperature, and isn't the crystal's.", "An elastically stable crystal can still have unstable vibrations.", "The remaining notes are on the crystal's structure and ground state.", "The gap in r²SCAN is typically 20 to 30% too narrow, by our tests."], "values": {"bulk_modulus_GPa": 96.7, "shear_modulus_GPa": 42.4, "young_modulus_GPa": 111, "poisson_ratio": 0.31, "elastically_stable": true, "elastic_constants_GPa": {"C11": 147, "C12": 96.1, "C13": 59.8, "C33": 149, "C44": 39.5, "C66": 68.9}, "density_g_per_cm3": 7.2, "hydrostatic_bulk_modulus_GPa": 96.2, "bulk_modulus_bounds_GPa": [96.2, 97.1], "shear_modulus_bounds_GPa": [40.1, 44.7], "universal_anisotropy_index": 0.58, "bulk_over_shear_modulus": 2.28, "young_moduli_along_x_y_z_GPa": [80.5, 80.5, 119], "linear_compressibilities_along_x_y_z_per_TPa": [3.07, 3.07, 4.25], "longitudinal_sound_speed_km_per_s": 4.61, "transverse_sound_speed_km_per_s": 2.43, "mean_sound_speed_km_per_s": 2.71, "debye_temperature_K": 308, "minimum_lattice_thermal_conductivity_W_per_m_K": 0.77}, "structure": {"cell": {"a": 4.296, "c": 21.443}, "sites": [["Ba", "2a", 0, 0, 0], ["Ba", "4e", 0, 0, 0.1825], ["Lu", "4e", 0, 0, 0.3982], ["O", "4e", 0, 0, 0.3021], ["O", "8g", 0, 0.5, 0.0838]], "relaxed_in": "r²SCAN", "starting_structure": "a calculated one, made by putting other elements into a structure from the Materials Project or the Crystallography Open Database and relaxing it with the learned potential PET-OMat"}, "ground_state": {"method": "r²SCAN", "program": "dft", "energy_above_hull_meV_per_atom": 16, "magnetic_order": "none"}, "run_times": {"this_property": ["r²SCAN relaxation in a fixed cell for the elastic constants, 5 runs (11 atoms, 100 k-points): from 7 s (1 step) to 68 s (5 steps) on 4 vCPUs, summing to 3.0 min."]}}